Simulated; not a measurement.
{"formula": "RbIn4Br5", "space_group": "I4/m", "property": "phonon spectrum", "method": {"name": "harmonic phonons by finite displacements in r²SCAN+rVV10", "program": "Our DFT code for the forces and phonopy 4.13 for the dynamical matrices, with our own scripts for the force constants, their interpolation and the sums", "known_error": "In our tests of r²SCAN, 11 of 136 crystals with a measured structure had an imaginary mode, and in 7 crystals whose lowest mode was at 20i to 73i cm⁻¹, VASP's lay within 9 cm⁻¹ of it. Those tests had phonopy's usual interpolation, and not this one, which hasn't been tested against measurement. It's least sure for the softest sound waves, which it can make too stiff or too soft, above all in layers, chains or molecules."}, "notes": ["The force constants are from frozen waves at 4 distinct wavevectors, on a superlattice that is at least 13 Å across.", "The LO–TO splitting is from Born charges and ε∞ found by perturbation theory in our DFT code with r²SCAN.", "The optical frequencies at Γ are without the shift of the longitudinal modes.", "The zone's boundary is listed only where a wave doubles the cell.", "A negative frequency is an imaginary one.", "Wavevectors q are in the reciprocal axes of the conventional cell. After ≡ comes the shortest equivalent one.", "The remaining notes are on the crystal's structure and ground state.", "The gap of a halide in r²SCAN+rVV10 is typically 25 to 35% too narrow, by our tests."], "caution": "Some of these results are doubtful; see the notes after them.", "values": {"has_imaginary_modes": true, "most_imaginary_frequency_cm-1": -44, "most_imaginary_at": "q = (0, 0, 1) ≡ (1, 0, 0)", "highest_frequency_cm-1": 133, "optical_frequencies_at_gamma_cm-1": [-30, -30, -23, 17, 34, 34, 38, 40, 44, 46, 46, 46, 46, 47, 47, 49, 62, 64, 64, 66, 78, 78, 79, 88, 96, 96, 126], "highest_longitudinal_frequency_at_gamma_cm-1": 133, "frequencies_at_zone_boundary_cm-1": {"q = (0, 0, 1) ≡ (1, 0, 0)": [-44, -20, -14, -14, -8, -8, 18, 32, 32, 33, 34, 45, 45, 46, 46, 46, 53, 53, 56, 62, 62, 68, 75, 83, 83, 83, 86, 100, 100, 126], "q = (1/2, 1/2, 0)": [-38, -36, -31, -17, -11, -5, 15, 28, 32, 37, 38, 44, 44, 46, 47, 49, 49, 50, 54, 62, 63, 66, 70, 75, 82, 86, 96, 109, 110, 126], "q = (1/2, 0, 1/2)": [-17, 19, 22, 24, 35, 36, 39, 40, 43, 45, 49, 51, 58, 59, 60, 65, 66, 69, 72, 74, 77, 78, 81, 86, 92, 94, 96, 96, 101, 106]}, "dispersion_cm-1": {"(ζ, 0, 0)": {"ζ = 0": [-30, -30, -23, 0, 0, 0, 17, 34, 38, 39, 40, 44, 46, 46, 46, 47, 47, 49, 57, 62, 64, 66, 76, 78, 79, 88, 89, 96, 125, 126], "ζ = 1/2*": [-39, -24, -17, -11, 4, 15, 16, 18, 21, 40, 43, 45, 46, 47, 47, 50, 51, 53, 55, 58, 64, 67, 68, 73, 77, 91, 95, 96, 117, 126], "ζ = 1": [-44, -20, -14, -14, -8, -8, 18, 32, 32, 33, 34, 45, 45, 46, 46, 46, 53, 53, 56, 62, 62, 68, 75, 83, 83, 83, 86, 100, 100, 126]}, "(ζ, ζ, 0)": {"ζ = 0": [-30, -30, -23, 0, 0, 0, 17, 34, 38, 39, 40, 44, 46, 46, 46, 47, 47, 49, 57, 62, 64, 66, 76, 78, 79, 88, 89, 96, 125, 126], "ζ = 1/4*": [-34, -30, -24, -15, -1, 5, 15, 17, 31, 37, 39, 42, 45, 46, 48, 49, 53, 55, 57, 61, 61, 68, 70, 79, 81, 86, 90, 99, 121, 126], "ζ = 1/2": [-38, -36, -31, -17, -11, -5, 15, 28, 32, 37, 38, 44, 44, 46, 47, 49, 49, 50, 54, 62, 63, 66, 70, 75, 82, 86, 96, 109, 110, 126]}, "(0, 0, ζ)": {"ζ = 0": [-30, -30, -23, 0, 0, 0, 26, 34, 34, 38, 40, 44, 46, 46, 46, 46, 47, 47, 62, 64, 64, 66, 78, 78, 79, 88, 96, 96, 105, 133], "ζ = 1/2*": [2, 2, 36, 36, 36, 38, 39, 39, 39, 49, 51, 52, 52, 53, 65, 65, 67, 69, 75, 75, 75, 82, 85, 85, 87, 87, 98, 98, 98, 100], "ζ = 1": [-44, -20, -14, -14, -8, -8, 18, 32, 32, 33, 34, 45, 45, 46, 46, 46, 53, 53, 56, 62, 62, 68, 75, 83, 83, 83, 86, 100, 100, 126]}}, "density_of_states": {"bin_width_cm-1": 10, "percent_of_modes": [2, 4, 6, 12, 15, 12, 13, 9, 7, 8, 3, 2, 2, 0], "percent_imaginary": 5.5}, "mean_frequency_cm-1": null, "zero_point_energy_meV_per_atom": null, "vibrational_entropy_J_per_K_mol_atoms": null, "isochoric_heat_capacity_J_per_K_mol_atoms": null}, "structure": {"cell": {"a": 10.455, "c": 6.608}, "sites": [["Rb", "2a", 0, 0, 0], ["In", "8h", 0.2005, 0.3979, 0], ["Br", "2b", 0, 0, 0.5], ["Br", "8h", 0.0965, 0.6901, 0]], "relaxed_in": "r²SCAN+rVV10", "starting_structure": "a calculated one from the Alexandria database"}, "ground_state": {"method": "r²SCAN+rVV10", "program": "our DFT code", "energy_above_hull_meV_per_atom": 70, "magnetic_order": "none"}, "notes_on_the_results": {"notes": ["For the interpolation, each force constant, apart from the dipoles' part, which is summed by Ewald's method, is shared among its pair's periodic images, with weights that fall as the seventh power of their distance, and the shares are then adjusted to meet Born and Huang's conditions of rotational invariance and zero stress. That leaves the modes at the superlattice's own wavevectors as they were calculated.", "There are imaginary modes at 4 of the 4 wavevectors that were calculated. The lowest calculated mode is 44i cm⁻¹ at the zone-boundary point q = (0, 0, 1) ≡ (1, 0, 0). It has 97% of its kinetic energy on Br, and moves the atoms mostly along c. Br moves furthest. So the crystal would distort at 0 K, unless zero-point motion prevents it. Heat can make such a structure stable, which harmonic phonons can't show.", "The sums over the modes don't count as values, since they need every mode to be real. With every imaginary mode, which is 5.5% of all, taken as a real one of the same size, the sums over the zone give a mean frequency of 57 cm⁻¹, a zero-point energy of 10.6 meV per atom, and at 298 K an entropy of 61.2 and a heat capacity of 24.8 J/(K·mol of atoms).", "The dispersion's lines are in the reciprocal axes of the conventional cell, and run from Γ up to the wave that doubles the primitive cell. A point with * is interpolated, which is least sure for the lowest branches, and can make a real mode imaginary, or an imaginary one real. At ζ = 0 the longitudinal modes have their shift for that direction."]}, "run_times": {"this_property": ["Our DFT code, r²SCAN+rVV10 single point, 46 runs: from 16 s (10 atoms, 128 k-points) to 54 s (20 atoms, 64 k-points) on 16 vCPUs (Intel Xeon), summing to 24 min.", "Our DFT code, r²SCAN DFPT permittivity and Born charges with their ground state (10 atoms, 45 k-points, 6×6×6 k-mesh for the density and further k-points of its own for the field's response): 55 s on 16 vCPUs (Intel Xeon).", "phonopy, phonon spectrum and thermal properties from given force constants (10 atoms): 2 s on 4 vCPUs (Intel Xeon).", "phonopy, phonon spectrum and thermal properties from given force constants (10 atoms): 19 s on 1 vCPU (Intel Xeon).", "phonopy, phonon density of states from given force constants (10 atoms): 7 s on 1 vCPU (Intel Xeon).", "phonopy, phonon dispersion from given force constants (10 atoms): 1 s on 1 vCPU (Intel Xeon).", "Together these used 6.7 vCPU-hours."]}}